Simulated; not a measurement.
{"formula": "HfV2O7", "space_group": "Pa-3", "property": "band gap under pressure", "method": {"name": "r²SCAN, from cells of slightly less and more volume with the shape and atoms relaxed, at 0 K", "program": "dft", "known_error": "In our tests of r²SCAN on nine mostly stiff crystals without moments, the gap's dE/d ln V was on average 1.0 eV from the measured one and its dE/dP 7 meV per GPa, though a soft crystal's error per GPa can be many times that."}, "notes": ["The slopes leave out spin–orbit coupling, which can change them.", "The remaining notes are on the crystal's structure and ground state.", "In our tests on thirteen oxides of pentavalent V, the gap in r²SCAN was from 13% narrower than the measured one to 30% wider, and more often wider."], "structure": {"cell": {"a": 8.874}, "sites": [["Hf", "4a", 0, 0, 0], ["V", "8c", 0.3854, 0.3854, 0.3854], ["O", "4b", 0.5, 0.5, 0.5], ["O", "24d", 0.0634, 0.704, 0.4079]], "relaxed_in": "r²SCAN", "starting_structure": "a calculated one from the Materials Project"}, "values": {"gap_slope_with_pressure_meV_per_GPa": 24.3, "gap_slope_with_log_volume_eV": -1.91, "least_direct_gap_slope_with_log_volume_eV": -1.51, "hydrostatic_bulk_modulus_GPa": 78.7}, "ground_state": {"method": "r²SCAN", "program": "dft", "energy_above_hull_meV_per_atom": 0, "band_gap_eV": 3.05, "band_gap_with_spin_orbit_eV": 3.04, "magnetic_order": "none"}, "notes_on_the_results": {"notes": ["With 2% less and more volume (steps of 0.02 in ln V), and the shape and atoms relaxed, the pressure changes by +1.49 and −1.66 GPa, which is a bulk modulus of 78.7 GPa.", "The r²SCAN gap changes by +37 meV when squeezed and by −39 meV when stretched, so dE/d ln V is −1.91 eV and dE/dP is 24.3 meV per GPa.", "The least direct gap changes by +30 meV when squeezed and by −31 meV when stretched, so its dE/d ln V is −1.51 eV and its dE/dP is 19.2 meV per GPa."]}, "run_times": {"this_property": ["r²SCAN relaxation in a fixed cell, 3 runs (40 atoms, 54 k-points, 5 steps): 39 to 99 s each on 16 vCPUs (AMD EPYC), summing to 3.5 min.", "r²SCAN single point with band energies, 3 runs (40 atoms, 3×3×3 k-mesh, bands at 8 k-points): 9 to 22 s each on 16 vCPUs (AMD EPYC), summing to 48 s.", "Together these used 69 vCPU-minutes."]}}